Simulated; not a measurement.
{"formula": "SrCaMgSbAs", "space_group": "Cmc2_1", "property": "electronic permittivity and Born charges", "method": {"name": "HSE06 perturbation theory, with the ions held, on the structure from r²SCAN+rVV10", "program": "dft", "known_error": "In our tests of HSE06 on 19 crystals without moments, the electronic permittivity was typically 2% from the measured one, and at worst 35% too low."}, "notes": ["The indices and the reflectance, at normal incidence, hold well below the gap and above the vibrations, and the polarisability is by Clausius and Mossotti's relation. A single permittivity is a mean over directions, and the single index and the reflectance follow from the mean electronic permittivity. The principal indices are listed lowest first, and the birefringence is their spread.", "Tensors have x along a and y in the plane of a and b, and a Born tensor is that of the atom at its site's listed position, with a row for each direction of the field.", "The structure's stability wasn't tested in HSE06.", "The values leave out spin–orbit coupling.", "The remaining notes are on the crystal's structure and ground state.", "Without spin–orbit coupling, a narrow gap in r²SCAN+rVV10 of a compound of Sb, Te, Hg or Tl can be too wide as well as too narrow."], "caution": "Some of these results are doubtful; see the notes after them.", "structure": {"cell": {"a": 4.539, "b": 17.746, "c": 7.073}, "sites": [["Sr", "4a", 0, 0.1913, 0], ["Ca", "4a", 0, 0.0207, 0.2808], ["Mg", "4a", 0, 0.4074, 0.1216], ["Sb", "4a", 0, 0.1713, 0.5107], ["As", "4a", 0, 0.4444, 0.4954]], "relaxed_in": "r²SCAN+rVV10", "starting_structure": "a calculated one from the Open Quantum Materials Database"}, "values": {"electronic_permittivity": 8.26, "refractive_index": 2.87, "principal_refractive_indices": [2.841, 2.888, 2.893], "birefringence": 0.052, "reflectance_below_the_gap": 0.234, "electronic_polarisability_Å3_per_formula_unit": 24.1, "electronic_permittivity_tensor": [[8.37, 0, 0], [0, 8.34, 0], [0, 0, 8.07]], "born_charges_e": [{"site": "Sr", "mean": 2.48, "tensor": [[2.27, 0, 0], [0, 2.94, 0.12], [0, 0.25, 2.22]]}, {"site": "Ca", "mean": 2.06, "tensor": [[2.43, 0, 0], [0, 1.73, 0.26], [0, 0.2, 2.02]]}, {"site": "Mg", "mean": 1.58, "tensor": [[1.71, 0, 0], [0, 1.49, 0.18], [0, -0.06, 1.55]]}, {"site": "Sb", "mean": -2.95, "tensor": [[-2.9, 0, 0], [0, -3.23, 0.09], [0, -0.04, -2.71]]}, {"site": "As", "mean": -3.17, "tensor": [[-3.51, 0, 0], [0, -2.93, -0.3], [0, -0.23, -3.08]]}]}, "ground_state": {"method": "r²SCAN+rVV10", "program": "dft", "energy_above_hull_meV_per_atom": 0, "magnetic_order": "none"}, "notes_on_the_results": {"notes": ["Where the gap without exact exchange is narrow or closed, as it is here, HSE06's electronic permittivity can be far off."]}, "run_times": {"this_property": ["HSE06 single point (10 atoms, 36 k-points): 49 s on 16 vCPUs (Intel Xeon).", "HSE06 DFPT permittivity and Born charges with their ground state (10 atoms, 36 k-points, 240-point k-mesh for the field's response in a reduced basis, 672-point k-mesh for the sum of the electric susceptibility, 12-point k-mesh for the exact exchange in that response): 66 min on 32 vCPUs (Intel Xeon).", "Together these used 36 vCPU-hours."]}}